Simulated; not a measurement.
{"molecule": "SrF2", "what": "The cross section and rate for the ionisation of strontium difluoride by electrons, with its polarisability, in the gas", "formula": "F2Sr", "about": "Each species is calculated as one molecule in vacuum, in its lowest form found. Molecules are chosen to fill series, and some have never been made.", "series": ["The ions of MF2, in the gas", "The ions of SrX2, in the gas"], "method": {"structure": "The lowest form found of the neutral, a singlet, from starts that the learned potential OrbMol-v2 proposed. It was relaxed in ωB97X-D3(BJ), in PySCF.", "cross_section": "The binary-encounter-Bethe (BEB) model of Kim and Rudd (Phys. Rev. A 50, 3954), a formula with no fitted constant, on the binding and kinetic energies of Hartree–Fock orbitals from PySCF 2.15.1. Those are in def2-TZVP. The level with the largest share (74%) of the orbital that ωB97X-D3(BJ)'s ion lacks is moved to ωB97M-V's vertical ionisation energy, as is any that lies above that, and the others keep Hartree–Fock's energies, which are often too deep. The rates depend strongly on those levels, so they're rougher than the peak. It's the total over all the ions that a collision gives, but leaves out excitation followed by autoionisation. Orbitals of like energies are listed together. Atoms beyond Ne have that basis uncontracted, and SBKJC core potentials, after Huo and Kim (Chem. Phys. Lett. 319, 576). Ionisation from those cores is left out.", "on_G₀W₀'s_levels": "The same sum, on ωB97X-D3(BJ)'s orbitals in that basis, with their binding energies from PySCF's G₀W₀ (density-fitted, by analytic continuation), and with no level moved. Each estimates a band of the photoelectron spectrum, without spin–orbit coupling, though beyond about 20 eV a real band often breaks up into satellites. Levels that DFT puts deeper than 40 eV only keep DFT's energies, and are marked so. A level's make-up is Löwdin's, in the free atoms' orbitals.", "dipole_and_polarisability": "ωB97M-V without its VV10 term, in PySCF, with all electrons in x2c-TZVPPall and diffuse functions. The polarisability is the electronic part alone, from the dipole in small static fields."}, "checks_against_measurements": ["On 13 measured peak cross sections of main-group molecules (etchants, CO2 and halides of Si, Ga, Ge and Sn), BEB on Hartree–Fock's levels is off by a mean of 1.54 Å² (20.6%), and it misses the limits that were set beforehand (20% in values, 50% in their differences, and 85% of those with the right sign). Its mean signed error is -9.8%, and its largest is 3.71 Å². Its differences between related molecules are 38% off, and 10 of the 11 that are clearly not zero have the right sign. On those 13, BEB on G₀W₀'s levels is off by 22.7%, and misses the limits too. On 7 more (alcohols, oxides of nitrogen and C2H2), which are too few to judge, the two are off by 12.5% and 20.6%, or 16.1% and 19.5% with a rough value for SiMe4.", "The rates, and the cross sections away from the peak, aren't checked.", "On 240 measured photoelectron bands up to 20 eV, of 50 small closed-shell molecules with no metal (matched in order), G₀W₀ is off by a mean of 0.24 eV (1.6%) and at most 1.0 eV, which passes the limit of 3% that was set beforehand. On 58 measured first bands of closed shells, many with heavy atoms, G₀W₀ is off by a mean of 0.15 eV (1.3%) and at most 0.5 eV, which passes the limit of 3% that was set beforehand. Radicals' aren't checked.", "On 16 measured polarisabilities (of hydrides, halides, three metallocenes and OsO4), ωB97M-V is off by a mean of 0.31 Å³ (3.6%), which passes the limit of 6% that was set beforehand, as do its trends. It had no case like this one, so this counts as unchecked."], "vertical_ionisation_energy_eV": {"ωB97M-V": 11.42, "PBE0-D3(BJ)": 10.88, "r²SCAN-D4": 10.49, "B2GP-PLYP-D3(BJ)": 11.42, "CCSD(T)": 11.71}, "Hartree–Fock_orbitals_[binding_eV,kinetic_eV,electrons]": [[13.5, 79.4, 6, "moved to the ionisation energy"], [13.8, 78.4, 4], [14.4, 78.4, 2], [38.0, 105.6, 4], [711.2, 1013.4, 4]], "BEB_cross_section_Å²": {"12 eV": 0.0874, "15 eV": 0.678, "20 eV": 1.89, "30 eV": 3.52, "50 eV": 5.0, "70 eV": 5.51, "100 eV": 5.63, "200 eV": 4.87, "500 eV": 3.08, "1000 eV": 1.93}, "its_peak": {"eV": 92, "Å²": 5.64}, "BEB_rate_coefficient_for_Maxwellian_electrons_m³_per_s": {"kT = 2 eV": {"value": 9.1e-17, "with_the_methods'_highest_and_lowest_ionisation_energies": [7.9e-17, 1.5e-16]}, "kT = 3 eV": {"value": 8.9e-16, "with_the_methods'_highest_and_lowest_ionisation_energies": [8.1e-16, 1.3e-15]}, "kT = 5 eV": {"value": 6.5e-15, "with_the_methods'_highest_and_lowest_ionisation_energies": [6.1e-15, 8.1e-15]}, "kT = 10 eV": {"value": 3.5e-14, "with_the_methods'_highest_and_lowest_ionisation_energies": [3.4e-14, 4.1e-14]}}, "on_G₀W₀'s_levels": {"G₀W₀_levels_[binding_eV,kinetic_eV,electrons,make-up]": [[11.8, 80.7, 6, "99% F 2p"], [12.1, 78.1, 4, "97% F 2p"], [12.6, 78.4, 2, "96% F 2p"], [32.7, 106.9, 4, "98% F 2s"], [669.8, 1012.9, 4, "100% F 1s", "DFT's"]], "BEB_cross_section_Å²": {"12 eV": 0.0262, "15 eV": 0.851, "20 eV": 2.16, "30 eV": 3.86, "50 eV": 5.43, "70 eV": 5.95, "100 eV": 6.05, "200 eV": 5.2, "500 eV": 3.29, "1000 eV": 2.05}, "its_peak": {"eV": 90, "Å²": 6.07}, "BEB_rate_coefficient_for_Maxwellian_electrons_m³_per_s": {"kT = 2 eV": 1e-16, "kT = 3 eV": 1e-15, "kT = 5 eV": 7.3e-15, "kT = 10 eV": 3.9e-14}, "agreement": "Its first level, at 11.77 eV, is 3% above ωB97M-V's vertical ionisation energy. Its peak is 8% above that on Hartree–Fock's levels, and its rate at kT = 3 eV is 15% above theirs."}, "in_ωB97M-V": {"dipole_moment_D": 5.79, "mean_polarisability_Å³": 3.8}, "atoms_in_ωB97X-D3(BJ)_Å": "Sr 0.000 0.000 0.000; F -2.003 -0.273 0.709; F 1.297 -1.129 -1.278", "run_times": ["ωB97X-D3(BJ) relaxations of a neutral species, with its vibrations, and its single points in four functionals and with spin–orbit coupling, and its ions at that structure, its Hartree–Fock orbitals and its dipole in small fields, in PySCF (3 atoms): 91 s on 4 vCPUs (AMD EPYC).", "ωB97X-D3(BJ) single points of a neutral and its cation, with the neutral's Hartree–Fock orbitals and G0W0 levels, in PySCF (3 atoms): 11 s on 4 vCPUs (AMD EPYC)."]}